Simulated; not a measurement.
{"formula": "RbHg2TcBr8", "space_group": "P-1", "property": "relaxed structure and formation energy", "method": {"name": "r²SCAN+rVV10", "program": "dft"}, "notes": ["DFT took every step of the relaxation. No distortion of lower symmetry was looked for, except any that an order of spins or orbitals brings, so the crystal may be unstable against one.", "The values with spin–orbit coupling rest on a further run, with no atom moved and the spins started along c. All the others leave it out.", "The hull is built from a list of measured and predicted phases of these elements, in the same method. Most of those were relaxed by a learned potential and then loosely by DFT, which in a few left the potential's cell as it was.", "In our tests the cohesive energies of 22 transition metals missed by 0.4 eV per atom on average, and a compound carries its elements' errors in proportion.", "The density takes Tc's mass number as 98.", "A label such as Br1 counts that element's sites, in the structure's order.", "The formation energy is relative to bcc Rb, solid Hg, hcp Tc and solid Br₂.", "Our list of phases has no other structure of this formula, so none was compared.", "Technetium has no stable isotope, so this crystal is radioactive.", "Its gap is called direct or indirect in the zone of the magnetic cell, which is twice as large as the crystal's primitive cell and folds its bands.", "Without a U, the gap in r²SCAN+rVV10 of a compound with moments on an open d shell can be several times too narrow.", "r²SCAN+rVV10 can choose the wrong magnetic order, or give one to a crystal that really has none."], "caution": "Some of these results are doubtful; see the notes after them.", "values": {"formation_energy_eV_per_atom": -0.766, "energy_above_hull_meV_per_atom": 62, "cohesive_energy_eV_per_atom": 2.5, "band_gap_eV": 0.69, "gap_is_direct": true, "least_direct_gap_eV": 0.69, "density_g_per_cm3": 5.44, "volume_Å3_per_atom": 31.11, "magnetic_order": "antiferromagnetic", "kind_of_order_is_decided_in_this_method": false, "net_moment_μB_per_formula_unit": 0.0, "formation_energy_with_spin_orbit_eV_per_atom": -0.759, "band_gap_with_spin_orbit_eV": 0.68, "dimensions_of_bonding": 3, "is_polar": false, "nearest_neighbours_Å": {"Tc–Br": 2.5, "Hg–Br": 2.66, "Rb–Br": 3.34}, "neighbours": {"Rb": "10 Br at 3.34 to 4.16 Å [2 more Br at 4.74 Å]", "Hg": "5 Br at 2.66 to 2.92 Å", "Tc": "6 Br (2 at 2.50, 2 at 2.52 and 2 at 2.56 Å) [TcBr₆ octahedron]", "Br1": "1 Tc at 2.56 Å, 1 Hg at 2.84 Å (Tc–Br–Hg 107°) and 2 Rb at 3.64 and 4.16 Å", "Br2": "1 Tc at 2.52 Å, 1 Hg at 2.87 Å (Tc–Br–Hg 91°) and 1 Rb at 3.34 Å", "Br3": "1 Tc at 2.50 Å and 1 Hg at 2.72 Å (Tc–Br–Hg 95°)", "Br4": "2 Hg at 2.66 and 2.92 Å (96° apart) and 2 Rb at 3.51 and 4.03 Å"}, "shortest_distances_of_other_pairs_Å": {"Hg–Tc": 3.85}, "lowest_mixture_of_other_formulas": [{"formula": "Rb2TcBr6", "space_group": "Fm-3m", "share_of_atoms": 0.375, "formation_energy_eV_per_atom": -1.314, "structure_is_by_analogy": true}, {"formula": "HgBr2", "space_group": "Cmc2_1", "share_of_atoms": 0.25, "formation_energy_eV_per_atom": -0.542, "structure_is_from": "the Materials Project"}, {"formula": "TcBr4", "space_group": "Pbca", "share_of_atoms": 0.208, "formation_energy_eV_per_atom": -0.566, "structure_is_from": "the Materials Project"}, {"formula": "HgBr", "space_group": "I4/mmm", "share_of_atoms": 0.167, "formation_energy_eV_per_atom": -0.492, "structure_is_from": "the Materials Project"}], "energy_above_that_mixture_meV_per_atom": 62, "lower_form_from_a_second_start": {"space_group": "P-1", "cell": {"a": 6.972, "b": 6.417, "c": 8.228, "alpha": 78.73, "beta": 82.77, "gamma": 82.09}, "sites": [["Rb", "1a", 0, 0, 0], ["Hg", "2i", 0.5579, 0.5667, 0.2184], ["Tc", "1g", 0, 0.5, 0.5], ["Br", "2i", 0.0287, 0.5884, 0.7808], ["Br", "2i", 0.1952, 0.7996, 0.3601], ["Br", "2i", 0.3126, 0.2585, 0.5443], ["Br", "2i", 0.4976, 0.7861, 0.8973]]}}, "structure": {"cell": {"a": 6.71, "b": 6.743, "c": 8.776, "alpha": 72.88, "beta": 82.39, "gamma": 81.12}, "sites": [["Rb", "1a", 0, 0, 0], ["Hg", "2i", 0.4969, 0.548, 0.2229], ["Tc", "1g", 0, 0.5, 0.5], ["Br", "2i", 0.0754, 0.5329, 0.7691], ["Br", "2i", 0.1855, 0.8092, 0.3561], ["Br", "2i", 0.329, 0.2719, 0.4833], ["Br", "2i", 0.5026, 0.7898, 0.9225]], "relaxed_in": "r²SCAN+rVV10", "before_relaxation": {"source": "a calculated one from the Alexandria database", "space_group": "P-1", "cell": {"a": 6.979, "b": 7.444, "c": 9.27, "alpha": 69.56, "beta": 84.79, "gamma": 84.63}, "sites": [["Rb", "1a", 0, 0, 0], ["Hg", "2i", 0.467, 0.5169, 0.2181], ["Tc", "1g", 0, 0.5, 0.5], ["Br", "2i", 0.1289, 0.4747, 0.7568], ["Br", "2i", 0.2212, 0.7648, 0.3546], ["Br", "2i", 0.2636, 0.2649, 0.4573], ["Br", "2i", 0.461, 0.7799, 0.929]]}}, "notes_on_the_results": {"notes": ["The crystal's relaxation moved far from the starting structure.", "Through its 5 Br, Hg shares edges with 1 Hg and 1 Tc, and a corner with 1 Tc. Through its 6 Br, Tc shares edges with 2 Hg, and corners with 2 Hg. That count leaves out Rb.", "Started from a learned potential's guess instead, DFT relaxes the crystal into another form, with space group P-1 and 29.65 Å³ per atom, which is 7 meV per atom lower, and which the energy above the hull doesn't count. That form is antiferromagnetic, with moments of up to 1.57 μB within atomic spheres.", "Neighbours in that form: Rb has 12 Br at 3.37 to 4.25 Å. Hg has 5 Br at 2.71 to 2.98 Å [1 more Br at 3.42 Å]. Tc has 6 Br at 2.52 Å [TcBr₆ octahedron, angles 85 to 95°]. Br1 has 1 Tc at 2.52 Å, 1 Hg at 2.92 Å (Tc–Br–Hg 95°) and 2 Rb at 3.45 and 3.87 Å. Br2 has 1 Tc at 2.52 Å, 1 Hg at 2.98 Å (Tc–Br–Hg 103°) and 1 Rb at 3.37 Å. Br3 has 1 Tc at 2.52 Å, 1 Hg at 2.73 Å (Tc–Br–Hg 100°) and 1 Rb at 4.25 Å. Br4 has 2 Hg at 2.71 and 2.79 Å (95° apart) and 2 Rb at 3.61 and 4.17 Å.", "The other values and the later notes are of the crystal, and not of that form.", "The magnetic order is undecided, since the lowest states are too close to rank with confidence.", "The gap depends on the order: in r²SCAN+rVV10 and on the same k-points, another state, with a net moment of 2.0 μB per formula unit, has a gap that is 0.05 eV narrower."], "on_the_method": {"known_error": "On compounds with a large volume per atom in our tests, it missed measured formation enthalpies by 0.06 eV per atom and volumes by 1.7% on average. Its competing phases and elements may have used any of our builds. Put on one zero, their energies agreed within 0.13 meV per atom in nine of ten, but about one magnetic run in fifty ended in another state."}}, "run_times": {"relaxation_and_ground_state": ["The learned potential PET-MAD, first guess at the structure, which DFT may not use (12 atoms): 16 s on 4 vCPUs (Intel Xeon).", "r²SCAN+rVV10 single point, 40 runs: from 4 s (12 atoms, 48 k-points, spin-polarised, light settings) to 46 s (24 atoms, 60 k-points, spin-polarised) on 16 vCPUs, summing to 12 min.", "r²SCAN+rVV10 single point (12 atoms, 40 k-points, light settings): 18 s on 4 vCPUs (Intel Xeon).", "r²SCAN+rVV10 relaxation, 5 runs (12 atoms, spin-polarised): from 7 s (60 k-points, 2 steps) to 52 s (60 k-points, 7 steps) on 16 vCPUs, summing to 2.0 min.", "r²SCAN+rVV10 single point with band energies, 4 runs (24 atoms, spin-polarised): from 30 s (24 k-points, bands at 14 k-points) to 2.2 min (60 k-points, bands at 68 k-points) on 16 vCPUs, summing to 5.1 min.", "r²SCAN+rVV10+SOC single point with band energies (24 atoms, 24 k-points, bands at 14 k-points): 2.6 min on 16 vCPUs (Intel Xeon).", "Together these used 5.9 vCPU-hours."]}}